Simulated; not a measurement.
{"material": "Li(110) on V-ended V₃Si(111) (A15 structure)", "family": "metal films on silicides and a germanide", "design": {"metal": "Li(110)", "substrate": "V3Si(111):V"}, "interface": "Li(110) on V-ended V₃Si(111) (A15 structure)", "metal_structure": "bcc", "model": "A clean film on a clean face, at 0 K. It is strained to a common cell with at least six of its atoms to a layer, and never to a smaller one or a multiple of that, even where the two lattices match, so it usually meets the face at many different sites. The work of adhesion is the work to part them, or twice the metal's surface energy if that is less. The contact angle follows from it by the Young–Dupré equation.", "method": "r²SCAN+rVV10 with PAW at 450 eV, in the DFT code. The learned potential PET-MAD searched for the face's reconstruction and the film's placing, and DFT relaxed the lowest that it found, with the ceramic's lower half held and the film's outer layers rigid. There is no dipole correction. Each material's crystal and surface energy, and an insulator's band edges, were calculated once beforehand, and aren't among this design's timed runs.", "check_against_measurements": {"summary": "No measurement of wetting was found for these crystals, so the values are unchecked. On insulating oxides and halides, the same method's changes were 0.73 J/m² off, against 0.84 for predicting none.", "properties": {}}, "warnings": ["This face's ending names its highest atoms, or an ionic crystal's highest cation, which needn't make up its whole outer plane.", "To fit the cell, the film is strained by over 7% in one direction, far more than a thick film would hold. The work to part is that strained film's, while the metal's surface energy, which sets the contact angle and caps the work of adhesion, is the unstrained one."], "caution": "Some of these results are doubtful; see the notes after them.", "work_of_adhesion_J_per_m2": 1.1, "work_to_part_J_per_m2": 1.86, "work_to_part_before_sides_relax_J_per_m2": 2.21, "work_to_part_by_PET_MAD_J_per_m2": 1.79, "given_back_as_sides_relax_J_per_m2": {"film": 0.32, "ceramic": 0.04}, "contact_angle_degrees": 0, "metal_surface_energy_J_per_m2": 0.55, "ceramic_surface_energy_mean_of_both_faces_J_per_m2": 2.97, "first_layer_above_highest_ceramic_atom_angstrom": 1.66, "first_layer_to_nearest_ceramic_atom": {"Li–V": {"least_angstrom": 2.63, "mean_angstrom": 2.74, "film_atoms": 12, "film_atoms_near_the_least": 12, "near_means_within_angstrom": 0.35}, "Li–Si": {"least_angstrom": 2.72, "mean_angstrom": 3.34, "film_atoms": 12, "film_atoms_near_the_least": 6, "near_means_within_angstrom": 0.35}}, "in_the_top_angstrom_of_a_cell_of_the_bare_face": "3 V and 1 Si", "area_angstrom2": 113.2, "film_principal_strains": [0.0972, 0.0079], "angle_as_laid_between_film_shortest_in_plane_bond_and_face_shortest_repeat_degrees": 0.0, "k_mesh": [4, 2, 1], "crystals": ["V₃Si is indexed in Pm-3n, with a = 4.668 Å, as DFT relaxed it. It started from the Crystallography Open Database's entry 2300555, which PET-MAD relaxed first."], "structure_relaxed_by_PET_MAD": {"cell_angstrom": [[6.602, 0.0, 0.0], [3.301, 17.153, 0.0], [0.0, 0.0, 29.605]], "elements": ["V", "V", "V", "V", "V", "V", "V", "V", "V", "Si", "Si", "Si", "V", "V", "V", "V", "V", "V", "V", "V", "V", "Si", "Si", "Si", "V", "V", "V", "V", "V", "V", "V", "V", "V", "Si", "Si", "Si", "V", "V", "V", "V", "V", "V", "V", "V", "V", "Si", "Si", "Si", "V", "V", "V", "V", "V", "V", "V", "V", "V", "Si", "Si", "Si", "V", "V", "V", "V", "V", "V", "V", "V", "V", "Si", "Si", "Si", "V", "V", "V", "V", "V", "V", "V", "V", "V", "Si", "Si", "Si", "V", "V", "V", "V", "V", "V", "V", "V", "V", "Si", "Si", "Si", "Li", "Li", "Li", "Li", "Li", "Li", "Li", "Li", "Li", "Li", "Li", "Li", "Li", "Li", "Li", "Li", "Li", "Li", "Li", "Li", "Li", "Li", "Li", "Li", "Li", "Li", "Li", "Li", "Li", "Li", "Li", "Li", "Li", "Li", "Li", "Li", "Li", "Li", "Li", "Li", "Li", "Li", "Li", "Li", "Li", "Li", "Li", "Li"], "positions_angstrom": [[7.206, 13.856, 15.319], [0.563, 2.459, 15.358], [3.999, 8.105, 15.311], [5.041, 15.455, 15.312], [5.199, 4.13, 15.371], [8.4, 9.58, 15.39], [7.516, 16.485, 15.29], [7.603, 5.045, 15.271], [4.13, 10.806, 15.362], [3.291, 17.206, 14.712], [3.348, 5.724, 14.662], [6.596, 11.408, 14.773], [9.011, 14.761, 14.115], [2.433, 3.283, 14.128], [5.702, 9.0, 14.144], [4.939, 13.421, 14.141], [4.939, 2.028, 14.111], [1.657, 7.687, 14.151], [2.536, 11.863, 14.165], [2.556, 0.458, 14.111], [5.866, 6.167, 14.052], [6.59, 15.249, 13.318], [6.618, 3.816, 13.316], [3.293, 9.53, 13.345], [4.094, 15.709, 12.765], [4.119, 4.267, 12.739], [7.393, 9.982, 12.795], [4.945, 0.041, 12.751], [1.661, 5.764, 12.744], [4.95, 11.47, 12.791], [7.454, 12.838, 12.798], [0.861, 1.427, 12.761], [4.167, 7.156, 12.726], [3.296, 13.337, 12.081], [3.304, 1.91, 12.06], [6.612, 7.638, 12.057], [5.773, 16.696, 11.372], [5.778, 5.265, 11.365], [2.472, 10.971, 11.39], [8.268, 15.243, 11.375], [1.675, 3.806, 11.365], [4.962, 9.531, 11.385], [5.762, 13.803, 11.382], [5.768, 2.376, 11.376], [2.469, 8.098, 11.38], [-0.001, 0.002, 10.711], [3.302, 5.72, 10.702], [6.602, 11.433, 10.727], [4.126, 11.912, 10.025], [4.126, 0.476, 10.025], [7.427, 6.194, 10.025], [8.253, 13.341, 10.025], [1.65, 1.906, 10.025], [4.952, 7.624, 10.025], [4.126, 14.771, 10.025], [4.126, 3.335, 10.025], [7.427, 9.053, 10.025], [6.602, 15.247, 9.377], [6.602, 3.812, 9.377], [3.301, 9.53, 9.377], [5.755, 12.909, 8.697], [5.755, 1.474, 8.697], [2.454, 7.191, 8.697], [5.001, 17.15, 8.696], [5.001, 5.715, 8.696], [8.302, 11.433, 8.696], [9.051, 15.682, 8.696], [2.449, 4.247, 8.696], [5.75, 9.965, 8.696], [3.301, 13.341, 8.047], [3.301, 1.906, 8.047], [6.602, 7.624, 8.047], [7.509, 13.819, 7.311], [0.906, 2.384, 7.311], [4.208, 8.101, 7.311], [4.912, 15.176, 7.311], [4.912, 3.741, 7.311], [8.213, 9.459, 7.311], [7.386, 16.746, 7.31], [7.386, 5.311, 7.31], [4.085, 11.029, 7.31], [6.602, 0.0, 6.842], [3.301, 5.718, 6.842], [6.602, 11.436, 6.842], [9.188, 14.87, 6.089], [2.586, 3.434, 6.089], [5.887, 9.152, 6.089], [4.981, 13.197, 6.089], [4.981, 1.762, 6.089], [1.68, 7.479, 6.089], [2.335, 11.959, 6.088], [2.335, 0.524, 6.088], [5.636, 6.241, 6.088], [6.601, 15.247, 5.5], [6.601, 3.812, 5.5], [3.3, 9.529, 5.5], [2.173, 0.792, 16.854], [4.98, 1.596, 16.879], [2.962, 3.804, 16.856], [2.473, 6.767, 16.982], [6.882, 4.036, 17.661], [6.291, 7.044, 16.684], [5.947, 9.772, 16.915], [3.194, 13.54, 16.515], [8.119, 11.618, 17.017], [5.507, 12.715, 17.028], [6.438, 15.351, 17.638], [9.435, 16.046, 17.14], [0.612, 0.26, 19.317], [3.995, 0.083, 19.335], [2.463, 2.817, 19.37], [1.491, 5.758, 19.395], [5.536, 2.852, 19.408], [4.7, 5.749, 18.904], [3.912, 8.731, 18.502], [3.282, 11.406, 19.019], [7.48, 8.676, 19.086], [6.251, 11.436, 19.429], [4.583, 14.382, 19.294], [8.191, 13.966, 19.127], [1.551, 1.506, 21.649], [4.852, 1.506, 21.649], [3.751, 4.365, 21.649], [2.651, 7.224, 21.649], [7.052, 4.365, 21.649], [5.952, 7.224, 21.649], [4.852, 10.082, 21.649], [3.751, 12.941, 21.649], [8.153, 10.082, 21.649], [7.052, 12.941, 21.649], [5.952, 15.8, 21.649], [9.253, 15.8, 21.649], [0.45, 0.076, 24.105], [3.751, 0.076, 24.105], [2.651, 2.935, 24.105], [1.551, 5.794, 24.105], [5.952, 2.935, 24.105], [4.852, 5.794, 24.105], [3.751, 8.653, 24.105], [2.651, 11.512, 24.105], [7.052, 8.653, 24.105], [5.952, 11.512, 24.105], [4.852, 14.371, 24.105], [8.153, 14.371, 24.105]]}, "structure_relaxed_by_DFT": {"cell_angstrom": [[6.602, 0.0, 0.0], [3.301, 17.153, 0.0], [0.0, 0.0, 29.605]], "elements": ["V", "V", "V", "V", "V", "V", "V", "V", "V", "Si", "Si", "Si", "V", "V", "V", "V", "V", "V", "V", "V", "V", "Si", "Si", "Si", "V", "V", "V", "V", "V", "V", "V", "V", "V", "Si", "Si", "Si", "V", "V", "V", "V", "V", "V", "V", "V", "V", "Si", "Si", "Si", "V", "V", "V", "V", "V", "V", "V", "V", "V", "Si", "Si", "Si", "V", "V", "V", "V", "V", "V", "V", "V", "V", "Si", "Si", "Si", "V", "V", "V", "V", "V", "V", "V", "V", "V", "Si", "Si", "Si", "V", "V", "V", "V", "V", "V", "V", "V", "V", "Si", "Si", "Si", "Li", "Li", "Li", "Li", "Li", "Li", "Li", "Li", "Li", "Li", "Li", "Li", "Li", "Li", "Li", "Li", "Li", "Li", "Li", "Li", "Li", "Li", "Li", "Li", "Li", "Li", "Li", "Li", "Li", "Li", "Li", "Li", "Li", "Li", "Li", "Li", "Li", "Li", "Li", "Li", "Li", "Li", "Li", "Li", "Li", "Li", "Li", "Li"], "positions_angstrom": [[7.185, 13.865, 15.3], [0.531, 2.45, 15.318], [3.951, 8.12, 15.284], [5.1, 15.459, 15.293], [5.231, 4.15, 15.355], [8.431, 9.587, 15.364], [7.518, 16.44, 15.266], [7.596, 5.002, 15.232], [4.151, 10.729, 15.362], [3.297, 17.182, 14.655], [3.345, 5.718, 14.626], [6.6, 11.401, 14.727], [8.999, 14.745, 14.087], [2.392, 3.27, 14.097], [5.687, 9.0, 14.103], [4.951, 13.428, 14.121], [4.945, 2.035, 14.089], [1.666, 7.695, 14.099], [2.542, 11.847, 14.132], [2.567, 0.419, 14.061], [5.854, 6.144, 14.018], [6.595, 15.232, 13.276], [6.604, 3.807, 13.27], [3.295, 9.54, 13.306], [4.125, 15.697, 12.731], [4.132, 4.26, 12.72], [7.423, 9.98, 12.759], [4.925, 0.012, 12.726], [1.636, 5.738, 12.722], [4.936, 11.446, 12.762], [7.446, 12.855, 12.768], [0.847, 1.447, 12.732], [4.153, 7.182, 12.706], [3.299, 13.334, 12.063], [3.306, 1.906, 12.044], [6.609, 7.634, 12.038], [5.759, 16.698, 11.376], [5.76, 5.266, 11.368], [2.462, 10.982, 11.39], [8.28, 15.246, 11.375], [1.681, 3.811, 11.368], [4.977, 9.537, 11.385], [5.763, 13.788, 11.379], [5.763, 2.359, 11.377], [2.464, 8.082, 11.384], [-0.001, 0.0, 10.705], [3.302, 5.719, 10.698], [6.603, 11.432, 10.717], [4.126, 11.912, 10.025], [4.126, 0.476, 10.025], [7.427, 6.194, 10.025], [8.253, 13.341, 10.025], [1.65, 1.906, 10.025], [4.952, 7.624, 10.025], [4.126, 14.771, 10.025], [4.126, 3.335, 10.025], [7.427, 9.053, 10.025], [6.602, 15.247, 9.377], [6.602, 3.812, 9.377], [3.301, 9.53, 9.377], [5.755, 12.909, 8.697], [5.755, 1.474, 8.697], [2.454, 7.191, 8.697], [5.001, 17.15, 8.696], [5.001, 5.715, 8.696], [8.302, 11.433, 8.696], [9.051, 15.682, 8.696], [2.449, 4.247, 8.696], [5.75, 9.965, 8.696], [3.301, 13.341, 8.047], [3.301, 1.906, 8.047], [6.602, 7.624, 8.047], [7.509, 13.819, 7.311], [0.906, 2.384, 7.311], [4.208, 8.101, 7.311], [4.912, 15.176, 7.311], [4.912, 3.741, 7.311], [8.213, 9.459, 7.311], [7.386, 16.746, 7.31], [7.386, 5.311, 7.31], [4.085, 11.029, 7.31], [6.602, 0.0, 6.842], [3.301, 5.718, 6.842], [6.602, 11.436, 6.842], [9.188, 14.87, 6.089], [2.586, 3.434, 6.089], [5.887, 9.152, 6.089], [4.981, 13.197, 6.089], [4.981, 1.762, 6.089], [1.68, 7.479, 6.089], [2.335, 11.959, 6.088], [2.335, 0.524, 6.088], [5.636, 6.241, 6.088], [6.601, 15.247, 5.5], [6.601, 3.812, 5.5], [3.3, 9.529, 5.5], [2.234, 0.814, 16.863], [4.995, 1.618, 16.939], [2.965, 3.789, 16.858], [2.419, 6.745, 16.971], [6.866, 4.024, 17.691], [6.216, 6.995, 16.664], [6.001, 9.729, 16.944], [3.192, 13.569, 16.504], [8.157, 11.605, 17.056], [5.513, 12.687, 17.059], [6.473, 15.346, 17.67], [9.498, 16.122, 17.128], [0.636, 0.271, 19.315], [4.029, 0.093, 19.38], [2.49, 2.824, 19.396], [1.482, 5.761, 19.446], [5.537, 2.862, 19.496], [4.664, 5.817, 18.938], [3.724, 8.887, 18.29], [3.28, 11.474, 19.157], [7.391, 8.633, 19.153], [6.318, 11.454, 19.422], [4.609, 14.384, 19.347], [8.241, 14.01, 19.194], [1.552, 1.499, 21.686], [4.854, 1.499, 21.686], [3.753, 4.357, 21.686], [2.653, 7.216, 21.686], [7.054, 4.357, 21.686], [5.954, 7.216, 21.686], [4.854, 10.075, 21.686], [3.753, 12.934, 21.686], [8.155, 10.075, 21.686], [7.054, 12.934, 21.686], [5.954, 15.793, 21.686], [9.255, 15.793, 21.686], [0.452, 0.069, 24.142], [3.753, 0.069, 24.142], [2.653, 2.928, 24.142], [1.552, 5.787, 24.142], [5.954, 2.928, 24.142], [4.854, 5.787, 24.142], [3.753, 8.646, 24.142], [2.653, 11.504, 24.142], [7.054, 8.646, 24.142], [5.954, 11.504, 24.142], [4.854, 14.363, 24.142], [8.155, 14.363, 24.142]]}, "work_of_adhesion_is_capped": "The calculated work to part is larger than the metal's own work of cohesion, so the work of adhesion is the latter. The work to part is the interface's, and a margin of under about 0.1 J/m² doesn't settle which would break first.", "notes_on_the_results": {"known_limit": "The work to part is the strained film's, while the metal's surface energy is the unstrained one. The contact angle, the cap on the work of adhesion and any interface energy therefore mix the two, and may be biased where the strain changes the film's area by over 5%, as it does in this cell. The size of that bias wasn't calculated. ", "warnings": ["The first layer's atoms have moved sideways against one another by 0.9 Å in rms, so that layer has turned or rearranged under the rest of the film, and the results are for that structure. In PET-MAD this placing takes 1.79 J/m² to part, against a median of 1.79 for all 16."]}, "run_times": ["search of a film's placings with PET-MAD (144 atoms): 102 s on 16 vCPUs (Intel Xeon).", "r²SCAN+rVV10 relaxation of a slab, 5 runs (48 to 144 atoms): 17 to 586 s each on 16 vCPUs (AMD EPYC, Intel Xeon)."]}